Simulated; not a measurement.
{"formula": "TlIF6", "space_group": "R-3m", "property": "refractive index and optical absorption", "method": {"name": "r²SCAN by independent particles, moved to HSE06's gap, without excitons, local fields, phonons or spin–orbit coupling", "program": "dft", "known_error": "In our tests on 54 crystals with direct gaps over 1.2 eV, it missed the refractive index measured below the gap by 3% on average, while Abbe numbers were about a quarter too high, and absorption near the edge was often only half the measured."}, "notes": ["If p, d or f levels of Tl and I form a band edge, spin–orbit coupling mixes them, which can shrink the spread between polarisations.", "The onsets share the error of HSE06's gap. In our tests on ten halides of Tl or Pb, HSE06 without spin–orbit coupling missed the measured gap by 0.3 eV on average, either way.", "Coordinates of k are in the reciprocal axes of the conventional cell.", "The remaining notes are on the crystal's structure and ground state.", "The gap of a halide in r²SCAN is typically 25 to 35% too narrow, by our tests.", "With spin–orbit coupling a gap in r²SCAN is usually too narrow, so it needn't be nearer the real one than the gap without."], "caution": "Some of these results are doubtful; see the notes after them.", "structure": {"cell": {"a": 7.87, "c": 7.913}, "sites": [["Tl", "3a", 0, 0, 0], ["I", "3b", 0, 0, 0.5], ["F", "18h", 0.1175, 0.8825, 0.6509]], "relaxed_in": "r²SCAN", "starting_structure": "a calculated one, made by putting other elements into a structure from the Materials Project or the Crystallography Open Database and relaxing it with the learned potential PET-OMat"}, "values": {"refractive_index_at_long_wavelengths": 1.77, "electronic_permittivity": 3.15, "refractive_index_at_589_nm": 1.82, "refractive_index_at_589_nm_by_polarisation": {"across c": 1.83, "along c": 1.81}, "birefringence_at_long_wavelengths": 0.006, "birefringence_at_589_nm": 0.014, "abbe_number": 22, "onset_of_direct_absorption_at_1_per_μm_eV": 4.82, "onset_above_band_gap_eV": 0.39, "onset_of_direct_absorption_at_10_per_μm_eV": 4.83, "direct_absorption_at_589_nm_per_μm": 0, "efficiency_of_an_ideal_solar_cell_0.5_μm_thick_by_direct_absorption_percent": 0.0}, "ground_state": {"method": "r²SCAN", "program": "dft", "energy_above_hull_meV_per_atom": 61, "magnetic_order": "none"}, "notes_on_the_results": {"notes": ["Every transition is moved up by 0.79 eV, which makes the least direct gap 4.82 eV, as in HSE06. The band gap in HSE06 is 4.43 eV, and without phonons nothing is absorbed between the two.", "The transition across r²SCAN's least direct gap, at a point near k = (0, 0.1, 0.69), is allowed: its Kane energy 2|p|²/m is 1.73 eV, as a mean over polarisations (2.6 across c and 0.00 along c). Another strong transition lies only 0.13 eV higher, and isn't counted.", "Some polarisation reaches 1 per μm at 4.82 eV, and at 4.95 eV all of them do, a spread of 0.13 eV. By axis, it is first reached at 4.82 eV across c and 4.95 eV along c.", "Up to 12 eV, the mean ε₂, smoothed by 0.1 eV, has peaks of 5.5 at 5.6 eV, 1.6 at 6.4 eV, 6.4 at 9.4 eV and 0.93 at 11.3 eV.", "Spin–orbit coupling, which is left out, narrows the least direct gap by 0.53 eV, and may move the onsets by as much."]}, "run_times": {"this_property": ["HSE06 single point with band energies (8 atoms, 54 k-points, bands at 3 k-points): 8 s on 16 vCPUs (Intel Xeon).", "r²SCAN single point with independent-particle optics (8 atoms, 128 k-points, 65 bands, k·p interpolation between the k-points): 30 s on 4 vCPUs (Intel Xeon).", "r²SCAN single point with independent-particle optics (8 atoms, 128 k-points, 1 k-point for the optics, 16 empty bands): 12 s on 4 vCPUs (Intel Xeon).", "Together these used 4.9 vCPU-minutes."]}}